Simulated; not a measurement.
{"formula": "Co2Al5", "space_group": "P6_3/mmc", "property": "sound speeds, the Debye temperature, and rough estimates of the thermal conductivity", "method": {"name": "Christoffel's equation for sound, starting from the crystal as relaxed in RPBE", "program": "dft", "run_in": "RPBE", "by_quantity": ["Debye temperature, longitudinal speed of sound, transverse speed of sound: RPBE, from the elastic constants"], "in_general": "The elastic constants, from strained cells in the ground state's own method, give the speeds and the Debye temperature. Cahill's model gives the conductivity of a glass, and Slack's formula a rough one for the crystal, with no scattering calculated and the anharmonicity guessed from Poisson's ratio. In our test on 51 measured crystals, with r²SCAN's elastic constants, Slack's was typically off by a factor of 2.6, either way. The ground state's own program gives the stresses. Our own scripts fit the elastic constants to them, and apply the published formulas."}, "values": {"longitudinal_sound_speed_of_a_polycrystal_in_km/s": 7.35, "shear_sound_speed_of_a_polycrystal_in_km/s": 4.36, "Debye_mean_of_the_sound_speeds_in_km/s": 4.83, "highest_sound_speed_in_any_direction_in_km/s": 7.68, "lowest_sound_speed_in_any_direction_in_km/s": 4.03, "acoustic_impedance_of_a_polycrystal_in_MRayl": 31.2, "Debye_temperature_from_the_elastic_constants_in_K": 594, "least_lattice_thermal_conductivity_at_300_K_by_Cahill's_model_in_W/(m_K)": 1.23, "lattice_thermal_conductivity_at_300_K_by_Slack's_formula_in_W/(m_K)": null}, "structure": {"cell": {"a": 7.729, "c": 7.643}, "sites": [["Co", "2c", "1/3", "2/3", 0.25], ["Co", "6h", 0.8724, 0.7448, 0.25], ["Al", "2a", 0, 0, 0], ["Al", "6h", 0.5321, 0.0642, 0.25], ["Al", "12k", 0.1944, 0.3888, 0.0599]], "relaxed_in": "RPBE", "starting_structure": "a measured one from the Crystallography Open Database"}, "notes_on_the_results": {"notes": ["Sound, from the elastic constants by the DFT code's RPBE: in a polycrystal 7.35 km/s lengthwise and 4.36 in shear, from a bulk modulus of 122 GPa, a shear modulus of 80.9 GPa and a density of 4.25 g/cm³. Its acoustic impedance is 31.2 MRayl.", "The three waves' speeds in km/s are 7.17, 4.57 and 4.03 along a; 7.68, 4.57 and 4.57 along c. Over all directions they range from 4.03 to 7.68.", "Debye temperature: 594 K, from a mean speed of 4.83 km/s, which is over the single crystal's directions and weights the slowest waves most.", "Cahill's model gives 1.23 W/(m K) at 300 K for the conductivity that its lattice would have as a glass, which is roughly the least that it could have.", "In RPBE it is a metal, whose electrons carry and scatter heat, so Slack's estimate is left out."]}, "run_times": {"this_calculation": ["RPBE relaxation in a fixed cell for the elastic constants, 4 runs (28 atoms, 9×9×9 k-mesh): from 23 s (3 steps) to 2.3 min (5 steps) on 16 vCPUs (AMD EPYC), summing to 5.2 min."]}}